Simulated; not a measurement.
{"property": "formation energy and charge levels of a defect in a 2D semiconductor or insulator", "host": "monolayer ZrS₂ (1T)", "formula": "ZrS2", "defect": "Zr on a site of S", "symbol": "Zr_S", "series": ["Atoms on a site of S, in monolayer ZrS₂, with what is put in changing", "Monolayers with Zr on the site of an anion, with the host changing"], "method": "Plane-wave PAW DFT in our DFT code, on a free-standing monolayer that repeats only in its plane, with no symmetry and no vibrations. r²SCAN+rVV10 made 92 rough relaxations in a cell of 36 sites at one k-point, from different sites, remade bonds, random moves and net spins, and from the lowest neutral shapes among 120 relaxations in the learned potential PET-MAD and in another. r²SCAN+rVV10 relaxed the lowest few at each charge in the main cell of 108 sites at Γ, and HSE06, which has no dispersion here, relaxed the lowest few of those, and each charge's shape at the next. r²SCAN+rVV10 also tried HSE06's lowest. rev-vdW-DF2 relaxed only r²SCAN+rVV10's lowest, or failing that HSE06's. Each of these three functionals has its own lattice, which is held. Forces were brought under 0.025 eV/Å. The charges from −2 to +2 were tried. The screened hybrid is a single point on HSE06's structure. It is r²SCAN with a share of exact exchange that follows the sheet's calculated screening, from 9% at short range to 100% at long range. Spin–orbit coupling is only in the values that name it, which are single points with any moment along the normal. Each listed charge's lowest state in the main cell was tested by our DFT code's search for lower electronic states. A charged cell is corrected to a lone defect by our own form of the dielectric-slab correction (after Komsa and others, Phys. Rev. X 4, 031044), with r²SCAN+rVV10's static polarisabilities and the far atoms' potentials. The large cell has 192 sites.", "lab_check_and_known_error": "This kind missed its lab check for levels, sites and ionisation energies, and passed it for the type of doping. The levels were measured by tunnelling in Mo and W dichalcogenides on substrates, while these sheets are free, and are themselves uncertain by 0.1 to 0.35 eV. With spin–orbit shifts added, HSE06's one-electron levels missed 21 measured depths by 0.30 eV on average (14% of the gap, against a mark of 10%), mostly by being shallower, and ordered 87% of clearly different pairs rightly. Its charge transition levels missed 12 by 0.29 eV (15%), the screened hybrid's by 0.27 (14%), and both ordered only 55% rightly. HSE06 had the measured type of doping in 24 of 26 cases, and the site, shape or spin in 10 of 14, some of them measured on thicker crystals, and two hosts' ionisation energies missed by 3% on average. Before doubtful measurements were set aside those were 25 of 29, 10 of 15 and, for three hosts, 6%. No formation energy was checked against a measurement. In r²SCAN+rVV10, and mostly in Mo and W dichalcogenides, a cell about twice as large moved formation energies and levels by 0.02 eV on average (under 1% of the mean energy or gap), though a shallow carrier's can move by 0.2. In that functional VASP repeated 49 formation energies to 0.02 eV on average (0.7% of their mean size), and 99 levels to under 0.01 eV (0.3% of the gap). In 59 cases from across this kind, a search with three times the starts found an HSE06 state that was over 0.1 eV lower (4% of a typical gap) at 10 of 195 charges, by up to 0.85 eV, though at none in a Mo or W dichalcogenide.", "definitions": "A defect counts as named while its guests stay near their sites and no other atom leaves its own by most of a bond. Other defects of the same atoms, such as swaps, weren't searched in full. Charge transition levels are thermodynamic, between the lowest shapes and spins found at each charge, and include the weakly screened energy of charging a sheet in vacuum. Of the band gaps, only the screened hybrid's and G₀W₀'s have that energy too, so a level just beyond another method's edge (a negative depth) can be inside a free sheet's gap. The screened hybrid's depths can be a few tenths of an eV too large, as its gap is mostly wider than G₀W₀'s and lacks spin–orbit coupling. A substrate or a dielectric would narrow the gap, and make donors and acceptors shallower. A carrier spreads over the cell if its mean weight on the outer half of the atoms is over 60% of that on all. A charge that is only such a carrier isn't counted, and a method that doesn't hold a charge has no value for its levels. A defect that is positive at mid-gap acts as a donor, and one that is negative as an acceptor, while a neutral one may still be a deep trap. There two charges are given where a level lies within 0.1 eV, and a neutral defect's spread carrier counts as given up. The screening length is 2π times the in-plane polarisability. One-electron levels are Kohn–Sham eigenvalues above that method's valence band, aligned by the far atoms with no charge correction. They're among the ten bands on either side of the last filled one, less those that spread over the cell. Without spin or spin–orbit coupling each holds two electrons. HSE06's solid reservoirs have r²SCAN+rVV10's cells, which are scaled to its own minimum unless they hold layers, chains or molecules. In a limit that is rich in one of the host's elements, the monolayer sets the other's, and no further compound is considered. A method in which the monolayer is unstable against its elements has no such limits. Heights count from the bent sheet, and nearest atoms are in Å from the defect's middle, with z along the normal. Moments are Hirshfeld's. A small v is a vacancy.", "notes": ["In HSE06 and r²SCAN+rVV10 neutral Zr_S is metastable, since the same atoms are lower as another defect, which is described at the end. No barrier between them was calculated, and no other neutral value is of that form.", "Zr_S(+2) is counted, in r²SCAN+rVV10 and the runs that start from it, with another shape. There: One Zr lies 0.65 Å outwards and 1.29 Å sideways from a site of S, with 2 S at 2.50 Å and 4 Zr at 3.13 (×2), 3.76 and 4.17 Å. The sheet bends by 0.5 Å across the cell.", "Zr_S(+2) has another spin within 0.05 eV in HSE06, so its spin is undecided.", "Zr_S(+2) ended with another shape in r²SCAN+rVV10 in the large cell than it started with.", "Zr_S(0) is counted, in r²SCAN+rVV10 and the runs that start from it, with a net spin of 2 μB.", "Zr_S(0) has another spin within 0.05 eV in HSE06, so its spin is undecided.", "The charge +3 wasn't tried, and may be stable too.", "In HSE06 the charge -1 is stable over less than 0.15 eV, which is within the method's error.", "In the screened hybrid the charge -2 is stable over less than 0.15 eV, which is within the method's error."], "host_values": {"lattice_constants_Å": {"HSE06": [3.678], "r²SCAN+rVV10": [3.678], "rev-vdW-DF2": [3.664]}, "bonds_in_HSE06_Å": {"Zr–S": [2.56]}, "band_gap_eV": {"HSE06": 2.05, "screened hybrid": 2.86, "r²SCAN+rVV10": 1.54, "rev-vdW-DF2": 1.14, "r²SCAN+rVV10 with spin–orbit coupling": 1.49, "G₀W₀ from r²SCAN, on HSE06's structure": 2.77}, "valence_band_from_the_vacuum_eV": {"HSE06": -7.11, "screened hybrid": -7.51, "r²SCAN+rVV10": -6.8, "rev-vdW-DF2": -6.59, "r²SCAN+rVV10 with spin–orbit coupling": -6.76}, "static_screening_length_in_r²SCAN+rVV10_Å": 122.3, "carriers_trapped_by_the_perfect_sheet": {"about": "In the same cells and methods, the sheet with no defect was searched for a pair of holes or of electrons that traps itself, from joined atoms and broken bonds, and in HSE06 for a single carrier, from a few distortions. A positive depth means that they are lower trapped than in the band, and a negative one that the state is metastable. No barrier to trapping was calculated, and none of this was checked against a measurement.", "states": [{"carriers": "two holes", "structure_in_HSE06": "Of the host's atoms, these have drawn together: S–S from 3.68 to 2.08 Å. Of the host's atoms, these have drawn apart: S–Zr from 2.56 to 3.67 Å (×2). The sheet bends by 0.3 Å across the cell.", "transition": "(+2/0)", "above_the_valence_band_eV": {"HSE06": -0.04, "screened hybrid": 0.24, "r²SCAN+rVV10": -0.44}}]}, "formation_energy_eV_per_formula_unit": {"HSE06": -5.29, "r²SCAN+rVV10": -5.19, "rev-vdW-DF2": -4.7}}, "formation_energy_when_neutral_eV": {"caution": "Some of these results are doubtful; see the notes after them.", "from hcp Zr and α-S": {"HSE06": 4.27, "r²SCAN+rVV10": 4.26, "rev-vdW-DF2": 3.7, "r²SCAN+rVV10 in the large cell": 4.35}, "Zr-rich": {"HSE06": 1.62, "r²SCAN+rVV10": 1.66, "rev-vdW-DF2": 1.35}, "S-rich": {"HSE06": 9.56, "r²SCAN+rVV10": 9.45, "rev-vdW-DF2": 8.4}, "notes_on_the_results": {"caution": ["The defect overlaps its images, so this value depends on the cell's size. In r²SCAN+rVV10 it moves by +0.16 eV from Γ to the zone's boundary. In r²SCAN+rVV10, rev-vdW-DF2 and r²SCAN+rVV10 in the large cell a carrier spreads over the cell, unlike in HSE06. At the charge 0, r²SCAN+rVV10 has another shape or spin than HSE06, and rev-vdW-DF2 starts from that. At the charge 0 the same atoms were 1.2 eV lower as another defect, in HSE06, which isn't counted."]}}, "charge_with_the_Fermi_level_at_mid_gap": {"HSE06": "+2 or +1", "screened hybrid": "+2 or +1", "r²SCAN+rVV10": "+2 or +1", "rev-vdW-DF2": "+1"}, "charges_stable_within_the_gap": {"HSE06": [2, 1, 0, -1], "screened hybrid": [2, 1, 0, -1, -2]}, "charge_transition_levels": [{"transition": "(+2/+1)", "caution": "Some of these results are doubtful; see the notes after them.", "from_the_vacuum_eV": {"HSE06": -6.02, "screened hybrid": -6.02, "r²SCAN+rVV10": -6.03, "rev-vdW-DF2": -6.24, "r²SCAN+rVV10 with spin–orbit coupling": -6.03, "r²SCAN+rVV10 in the large cell": -5.98}, "above_the_valence_band_eV": {"HSE06": 1.09, "screened hybrid": 1.48, "r²SCAN+rVV10": 0.77, "rev-vdW-DF2": 0.35, "r²SCAN+rVV10 with spin–orbit coupling": 0.73, "r²SCAN+rVV10 in the large cell": 0.82}, "below_the_conduction_band_eV": {"HSE06": 0.96, "screened hybrid": 1.38, "r²SCAN+rVV10": 0.76, "rev-vdW-DF2": 0.79, "r²SCAN+rVV10 with spin–orbit coupling": 0.77, "r²SCAN+rVV10 in the large cell": 0.71}, "notes_on_the_results": {"caution": ["At the charge +2, r²SCAN+rVV10 has another shape or spin than HSE06, and rev-vdW-DF2 starts from that."]}}, {"transition": "(+1/0)", "caution": "Some of these results are doubtful; see the notes after them.", "from_the_vacuum_eV": {"HSE06": -5.34, "screened hybrid": -5.34, "r²SCAN+rVV10": -5.52, "rev-vdW-DF2": -5.79, "r²SCAN+rVV10 with spin–orbit coupling": -5.51, "r²SCAN+rVV10 in the large cell": -5.48}, "above_the_valence_band_eV": {"HSE06": 1.77, "screened hybrid": 2.16, "r²SCAN+rVV10": 1.28, "rev-vdW-DF2": 0.8, "r²SCAN+rVV10 with spin–orbit coupling": 1.24, "r²SCAN+rVV10 in the large cell": 1.32}, "below_the_conduction_band_eV": {"HSE06": 0.28, "screened hybrid": 0.69, "r²SCAN+rVV10": 0.25, "rev-vdW-DF2": 0.34, "r²SCAN+rVV10 with spin–orbit coupling": 0.25, "r²SCAN+rVV10 in the large cell": 0.22}, "notes_on_the_results": {"caution": ["In r²SCAN+rVV10, rev-vdW-DF2, r²SCAN+rVV10 with spin–orbit coupling and r²SCAN+rVV10 in the large cell a carrier spreads over the cell, unlike in HSE06. At the charge 0, r²SCAN+rVV10 has another shape or spin than HSE06, and rev-vdW-DF2 starts from that. At the charge 0 the same atoms were 1.2 eV lower as another defect, in HSE06, which isn't counted."]}}, {"transition": "(0/-1)", "caution": "Some of these results are doubtful; see the notes after them.", "from_the_vacuum_eV": {"HSE06": -5.08, "screened hybrid": -5.19, "r²SCAN+rVV10": -5.11, "rev-vdW-DF2": -5.21, "r²SCAN+rVV10 with spin–orbit coupling": -5.11, "r²SCAN+rVV10 in the large cell": -5.13}, "above_the_valence_band_eV": {"HSE06": 2.02, "screened hybrid": 2.32, "r²SCAN+rVV10": 1.69, "rev-vdW-DF2": 1.38, "r²SCAN+rVV10 with spin–orbit coupling": 1.65, "r²SCAN+rVV10 in the large cell": 1.67}, "below_the_conduction_band_eV": {"HSE06": 0.03, "screened hybrid": 0.54, "r²SCAN+rVV10": -0.16, "rev-vdW-DF2": -0.25, "r²SCAN+rVV10 with spin–orbit coupling": -0.16, "r²SCAN+rVV10 in the large cell": -0.13}, "notes_on_the_results": {"caution": ["In r²SCAN+rVV10, rev-vdW-DF2, r²SCAN+rVV10 with spin–orbit coupling and r²SCAN+rVV10 in the large cell a carrier spreads over the cell, unlike in HSE06. At the charge 0, r²SCAN+rVV10 has another shape or spin than HSE06, and rev-vdW-DF2 starts from that. At the charge 0 the same atoms were 1.2 eV lower as another defect, in HSE06, which isn't counted."]}}, {"transition": "(-1/-2)", "from_the_vacuum_eV": {"HSE06": -4.69, "screened hybrid": -4.7, "r²SCAN+rVV10": -4.75, "rev-vdW-DF2": -4.94, "r²SCAN+rVV10 with spin–orbit coupling": -4.75, "r²SCAN+rVV10 in the large cell": -4.77}, "above_the_valence_band_eV": {"HSE06": 2.42, "screened hybrid": 2.81, "r²SCAN+rVV10": 2.05, "rev-vdW-DF2": 1.66, "r²SCAN+rVV10 with spin–orbit coupling": 2.01, "r²SCAN+rVV10 in the large cell": 2.03}, "below_the_conduction_band_eV": {"HSE06": -0.36, "screened hybrid": 0.05, "r²SCAN+rVV10": -0.52, "rev-vdW-DF2": -0.52, "r²SCAN+rVV10 with spin–orbit coupling": -0.52, "r²SCAN+rVV10 in the large cell": -0.49}}], "agreement_of_the_methods": "HSE06, r²SCAN+rVV10 and rev-vdW-DF2 agree on the sign of the formation energy from the elements, and span 0.57 eV, or 13% of the largest. HSE06, screened hybrid, r²SCAN+rVV10 and rev-vdW-DF2 agree on its charge at mid-gap, though a level lies close to there. From the vacuum, the 4 functionals' (+2/+1) levels span 0.22 eV, or 11% of HSE06's gap. From the vacuum, the 4 functionals' (+1/0) levels span 0.45 eV, or 22% of HSE06's gap. From the vacuum, the 4 functionals' (0/-1) levels span 0.13 eV, or 6% of HSE06's gap. From the vacuum, the 4 functionals' (-1/-2) levels span 0.25 eV, or 12% of HSE06's gap.", "states": [{"charge": 2, "method": "HSE06", "net_spin_μB": 2, "structure": "One Zr lies 0.13 Å beyond the sheet's outer plane of atoms, with 3 S at 2.46 (×2) and 2.62 Å and 4 Zr at 3.05, 3.08, 3.23 and 4.15 Å. A site of S is empty, and around it Zr–Zr is 4.00 (×2) and 4.51 Å, against 3.68 Å in the perfect sheet. The sheet bends by 0.4 Å across the cell.", "largest_moments_μB": ["Zr 0.75", "Zr 0.19", "Zr 0.18", "Zr 0.18", "Zr 0.08", "S 0.06", "S 0.06"], "Bader_charges_e": ["Zr +1.22"], "one_electron_levels_in_the_gap_eV": {"HSE06": ["0.74: up, filled, 70% on Zr, 30% on S", "0.90: up, filled, 66% on Zr, 34% on S", "1.08: up, filled, 62% on Zr, 38% on S", "1.14: down, filled, 73% on Zr, 27% on S", "1.85: down, empty, 64% on Zr, 36% on S"], "r²SCAN+rVV10 with spin–orbit coupling": ["0.26: filled", "0.55: filled", "0.66: filled", "0.93: filled", "1.46: empty"]}, "charge_correction_eV": 2.0, "nearest_atoms": ["Zr 0.62 -0.37 1.25", "S 1.00 -2.80 1.09", "S 2.91 0.54 1.11", "S 1.06 -0.60 -1.33", "Zr -2.60 1.51 -0.57", "Zr -0.86 -2.09 -0.78", "Zr 1.39 1.81 -0.78", "Zr 3.14 -1.80 -0.19", "S -2.37 3.40 1.09", "S -4.12 0.37 1.09", "S -2.38 -2.71 1.05", "S 1.17 3.44 1.05"], "next_states_found": [{"higher_by_eV": {"HSE06": 0.02}, "net_spin_μB": 0, "structure": "One Zr lies 0.16 Å beyond the sheet's outer plane of atoms, with 3 S at 2.45 (×2) and 2.65 Å and 3 Zr at 3.06 (×2) and 3.24 Å. A site of S is empty, and around it Zr–Zr is 4.02 (×2) and 4.48 Å, against 3.68 Å in the perfect sheet. The sheet bends by 0.4 Å across the cell. Its moments are opposed (a broken-symmetry state), so this isn't a true gap between multiplets."}, {"higher_by_eV": {"HSE06": 0.05}, "net_spin_μB": 2, "structure": "One Zr lies 0.66 Å outwards and 1.29 Å sideways from a site of S, with 2 S at 2.49 Å and 4 Zr at 3.12 (×2), 3.75 and 4.17 Å. The sheet bends by 0.5 Å across the cell."}]}, {"charge": 1, "method": "HSE06", "net_spin_μB": 1, "structure": "One Zr lies 0.13 Å beyond the sheet's outer plane of atoms, with 3 S at 2.46 (×2) and 2.63 Å and 4 Zr at 3.04 (×2), 3.15 and 4.13 Å. A site of S is empty, and around it Zr–Zr is 3.99 (×2) and 4.49 Å, against 3.68 Å in the perfect sheet. The sheet bends by 0.3 Å across the cell.", "largest_moments_μB": ["Zr 0.44", "Zr 0.19", "Zr 0.07", "Zr 0.07"], "Bader_charges_e": ["Zr +1.16"], "one_electron_levels_in_the_gap_eV": {"HSE06": ["0.93: up, filled, 74% on Zr, 26% on S", "0.99: up, filled, 66% on Zr, 34% on S", "1.21: up, filled, 64% on Zr, 36% on S", "1.10: down, filled, 74% on Zr, 26% on S", "1.25: down, filled, 65% on Zr, 35% on S"], "r²SCAN+rVV10 with spin–orbit coupling": ["0.77 (×2): filled", "0.92: filled", "1.01: filled", "1.07: filled"]}, "charge_correction_eV": 0.57, "nearest_atoms": ["Zr 0.63 -0.37 1.26", "S 0.98 -2.80 1.09", "S 2.92 0.55 1.09", "S 1.06 -0.61 -1.32", "Zr -2.59 1.50 -0.53", "Zr -0.86 -2.09 -0.74", "Zr 1.38 1.80 -0.74", "Zr 3.08 -1.78 -0.12", "S -2.38 3.40 1.12", "S -4.14 0.36 1.12", "S 1.16 3.45 1.09", "S -2.40 -2.73 1.08"], "next_states_found": [{"higher_by_eV": {"HSE06": 0.21}, "net_spin_μB": 1, "structure": "One Zr lies 0.60 Å outwards and 1.29 Å sideways from a site of S, with 2 S at 2.48 Å and 4 Zr at 3.04 (×2), 3.71 and 4.13 Å. The sheet bends by 0.5 Å across the cell."}, {"higher_by_eV": {"HSE06": 0.26}, "net_spin_μB": 3, "structure": "One Zr lies 0.69 Å beyond the sheet's outer plane of atoms, bridging two atoms, with 2 S at 2.48 Å and 3 Zr at 3.10 (×2) and 3.50 Å. A site of S is empty, and around it Zr–Zr is 3.66 and 3.84 (×2) Å, against 3.68 Å in the perfect sheet. The sheet bends by 0.4 Å across the cell."}]}, {"charge": 0, "method": "HSE06", "net_spin_μB": 0, "structure": "One Zr lies 0.09 Å beyond the sheet's outer plane of atoms, in a hollow, with 3 S at 2.48 (×2) and 2.65 Å and 4 Zr at 2.99 (×2), 3.15 and 3.84 Å. A site of S is empty, and around it Zr–Zr is 3.78 (×2) and 4.37 Å, against 3.68 Å in the perfect sheet. The sheet bends by 0.3 Å across the cell.", "Bader_charges_e": ["Zr +1.04"], "one_electron_levels_in_the_gap_eV": {"HSE06": ["1.15: filled, 77% on Zr, 23% on S", "1.22: filled, 68% on Zr, 33% on S", "1.49: filled, 68% on Zr, 32% on S"], "r²SCAN+rVV10 with spin–orbit coupling": ["0.81: filled", "0.93 (×2): filled", "1.16: filled", "1.21: filled"]}, "nearest_atoms": ["Zr 0.60 -0.35 1.25", "S 0.97 -2.80 1.12", "S 2.91 0.56 1.13", "S 1.15 -0.66 -1.33", "Zr -2.41 1.39 -0.38", "Zr -0.84 -2.03 -0.75", "Zr 1.34 1.75 -0.75", "Zr 3.11 -1.79 -0.02", "S -4.12 0.31 1.18", "S -2.32 3.41 1.18", "S 1.20 3.45 1.08", "S -2.38 -2.76 1.08"], "next_states_found": [{"higher_by_eV": {"HSE06": 0.03}, "net_spin_μB": 2, "structure": "One Zr lies 1.25 Å along the normal and 0.52 Å sideways from a site of Zr, with 4 S at 2.45 (×2), 2.47 and 2.49 Å and 5 Zr at 3.00, 3.50, 3.57, 3.93 and 4.08 Å. From it, that site's other neighbours are 1 S at 3.99 Å. One Zr lies 1.21 Å from the sheet's middle plane, with 4 S at 2.44, 2.56, 2.69 and 2.72 Å and 4 Zr at 3.00, 3.15, 3.17 and 4.19 Å. A site of S is empty, and around it Zr–Zr is 3.92 Å, against 3.68 Å in the perfect sheet. Those two sites are 2.57 Å apart. The sheet bends by 0.5 Å across the cell."}, {"higher_by_eV": {"HSE06": 0.05}, "net_spin_μB": 2, "structure": "One Zr lies 0.11 Å beyond the sheet's outer plane of atoms, with 3 S at 2.46 (×2) and 2.63 Å and 4 Zr at 3.03 (×2), 3.14 and 4.11 Å. A site of S is empty, and around it Zr–Zr is 3.98 (×2) and 4.49 Å, against 3.68 Å in the perfect sheet. The sheet bends by 0.3 Å across the cell."}]}, {"charge": -1, "method": "HSE06", "net_spin_μB": 1, "structure": "One Zr lies 0.69 Å beyond the sheet's outer plane of atoms, bridging two atoms, with 2 S at 2.44 Å and 3 Zr at 3.01 (×2) and 3.33 Å. A site of S is empty, and around it Zr–Zr is 3.53 and 3.85 (×2) Å, against 3.68 Å in the perfect sheet. The sheet bends by 0.3 Å across the cell.", "largest_moments_μB": ["Zr 0.30", "Zr 0.11", "Zr 0.10", "Zr 0.10"], "Bader_charges_e": ["Zr +0.87"], "one_electron_levels_in_the_gap_eV": {"HSE06": ["0.62: up, filled, 74% on Zr, 26% on S", "1.27 (×2): up, filled, 70% on Zr, 30% on S", "1.47: up, filled, 65% on Zr, 35% on S", "0.79: down, filled, 77% on Zr, 23% on S", "1.39: down, filled, 75% on Zr, 25% on S", "1.42: down, filled, 65% on Zr, 35% on S"], "r²SCAN+rVV10 with spin–orbit coupling": ["0.50: filled", "0.64: filled", "1.04 (×2): filled", "1.14: filled", "1.20: filled", "1.25: filled"]}, "charge_correction_eV": 0.3, "nearest_atoms": ["Zr 0.00 0.77 1.83", "S -1.83 2.27 1.23", "S 1.83 2.27 1.23", "Zr 0.00 -3.04 -0.38", "Zr 1.76 0.37 -0.58", "Zr -1.76 0.37 -0.58", "Zr 0.00 3.38 -0.24", "S 3.48 -0.71 1.15", "S -3.48 -0.71 1.15", "S 1.76 -3.84 1.26", "S -1.76 -3.84 1.26", "S 1.82 -1.90 -1.72", "S -1.82 -1.90 -1.72", "S 0.00 1.49 -2.03"]}, {"charge": -2, "method": "HSE06", "net_spin_μB": 0, "structure": "One Zr lies 0.69 Å beyond the sheet's outer plane of atoms, bridging two atoms, with 2 S at 2.44 Å and 3 Zr at 2.96 (×2) and 3.31 Å. A site of S is empty, and around it Zr–Zr is 3.45 and 3.71 (×2) Å, against 3.68 Å in the perfect sheet. The sheet bends by 0.3 Å across the cell.", "Bader_charges_e": ["Zr +0.77"], "one_electron_levels_in_the_gap_eV": {"HSE06": ["0.77: filled, 76% on Zr, 24% on S", "1.29: filled, 66% on Zr, 34% on S", "1.37: filled, 76% on Zr, 24% on S", "1.59: filled, 66% on Zr, 34% on S"], "r²SCAN+rVV10 with spin–orbit coupling": ["0.60 (×2): filled", "1.07 (×2): filled", "1.12 (×2): filled", "1.34 (×2): filled"]}, "charge_correction_eV": 1.53, "nearest_atoms": ["Zr 0.66 -0.38 1.85", "S 1.05 -2.72 1.26", "S 2.88 0.45 1.26", "Zr -2.51 1.45 -0.31", "Zr -0.53 -1.68 -0.52", "Zr 1.19 1.30 -0.52", "Zr 2.92 -1.69 -0.18", "S 1.14 3.38 1.19", "S -2.35 -2.67 1.19", "S -2.44 3.44 1.29", "S -4.20 0.39 1.29", "S -0.73 2.57 -1.72", "S -2.58 -0.65 -1.72", "S 1.32 -0.76 -2.00"]}], "lowest_neutral_shapes_of_the_search": [{"method": "r²SCAN+rVV10, roughly, in the small cell", "above_the_lowest_eV": 0.0, "net_spin_μB": 2, "structure": "One Zr lies 0.15 Å beyond the sheet's outer plane of atoms, in a hollow, with 3 S at 2.48 (×2) and 2.65 Å and 4 Zr at 3.02 (×2), 3.16 and 4.07 Å. A site of S is empty, and around it Zr–Zr is 3.94, 3.98 and 4.49 Å, against 3.68 Å in the perfect sheet."}, {"method": "r²SCAN+rVV10, roughly, in the small cell", "above_the_lowest_eV": 0.08, "net_spin_μB": 0, "structure": "One Zr lies 1.14 Å along the normal and 0.46 Å sideways from a site of Zr, with 4 S at 2.42, 2.46, 2.48 and 2.54 Å and 5 Zr at 2.96, 3.52, 3.59, 3.77 and 4.00 Å. From it, that site's other neighbours are 1 S at 4.02 Å. One Zr lies 1.28 Å from the sheet's middle plane, with 4 S at 2.46, 2.60, 2.73 and 2.79 Å and 4 Zr at 2.96, 3.15, 3.17 and 4.09 Å. A site of S is empty, and around it Zr–Zr is 3.80 Å, against 3.68 Å in the perfect sheet. Those two sites are 2.57 Å apart. The sheet bends by 0.2 Å across the cell."}, {"method": "r²SCAN+rVV10, roughly, in the small cell", "above_the_lowest_eV": 0.09, "net_spin_μB": 2, "structure": "One Zr lies 0.69 Å beyond the sheet's outer plane of atoms, bridging two atoms, with 2 S at 2.49 Å and 3 Zr at 3.06 (×2) and 3.49 Å. A site of S is empty, and around it Zr–Zr is 3.65, 3.82 and 3.85 Å, against 3.68 Å in the perfect sheet. The sheet bends by 0.1 Å across the cell."}, {"method": "r²SCAN+rVV10, roughly, in the small cell", "above_the_lowest_eV": 0.16, "net_spin_μB": 0, "structure": "One Zr lies 0.77 Å beyond the sheet's outer plane of atoms, bridging two atoms, with 2 S at 2.44 Å and 3 Zr at 3.07, 3.15 and 3.35 Å. A site of S is empty, and around it Zr–Zr is 3.65, 3.93 and 3.97 Å, against 3.68 Å in the perfect sheet."}], "the_same_neutral_atoms_as_another_defect": {"lower_by_eV": {"HSE06": 1.23, "r²SCAN+rVV10": 1.03}, "method": "HSE06", "net_spin_μB": 0, "structure": "One Zr lies 1.03 Å beyond the sheet's outer plane of atoms, in line with a site of S on the sheet's far side along the normal, with 3 S at 2.42 Å and 3 Zr at 3.10 and 3.15 (×2) Å. A site of S is empty, and around it Zr–Zr is 4.23 and 4.27 (×2) Å, against 3.68 Å in the perfect sheet. The sheet bends by 0.2 Å across the cell."}, "run_times": ["r²SCAN+rVV10 single point in our DFT code (36 atoms): 11 s on 4 vCPUs (AMD EPYC).", "r²SCAN+rVV10 rough relaxations of the search, up to eight in turn, in our DFT code, 21 runs (36 atoms): 39 to 1,156 s each on 4 vCPUs (AMD EPYC, Intel Xeon).", "relaxations with a learned potential, and not DFT (36 atoms): 21 s on one shared H100.", "relaxations with the learned potential PET-MAD, and not DFT (36 atoms): 113 s on 16 vCPUs (AMD EPYC).", "r²SCAN+rVV10 single point in our DFT code, 7 runs (108 atoms): 29 to 130 s each on 16 vCPUs (AMD EPYC).", "r²SCAN+rVV10 relaxation in our DFT code, 18 runs (108 atoms): 63 to 574 s each on 16 vCPUs (AMD EPYC).", "HSE06 single point in our DFT code (108 atoms): 15 s on one H200.", "HSE06 relaxation in our DFT code, 19 runs (108 atoms): 11 to 23 s each on one H200.", "r²SCAN+rVV10 search for a lower electronic state in our DFT code, 9 runs (108 atoms): 172 to 547 s each on 16 vCPUs (AMD EPYC, AMD EPYC 9755, Intel Xeon).", "HSE06 search for a lower electronic state in our DFT code, 6 runs (108 atoms): 28 to 51 s each on one H200.", "HSE06 search for a lower electronic state in our DFT code, 2 runs (108 atoms): 991 to 1,088 s each on 16 vCPUs (AMD EPYC).", "screened hybrid single point in our DFT code (108 atoms): 24 s on one H100.", "screened hybrid single point with a search for a lower electronic state in our DFT code, 5 runs (108 atoms): 43 to 103 s each on one H200.", "rev-vdW-DF2 single point in our DFT code (108 atoms): 21 s on 16 vCPUs (AMD EPYC).", "rev-vdW-DF2 relaxation with a search for a lower electronic state in our DFT code, 5 runs (108 atoms): 62 to 290 s each on 16 vCPUs (AMD EPYC).", "r²SCAN+rVV10 spin–orbit single point in our DFT code (108 atoms): 16 s on one H200.", "r²SCAN+rVV10 spin–orbit single point with a search for a lower electronic state in our DFT code, 4 runs (108 atoms): 27 to 39 s each on one H200.", "r²SCAN+rVV10 single point in our DFT code (192 atoms): 15 s on one H200.", "r²SCAN+rVV10 relaxation in our DFT code, 5 runs (192 atoms): 19 to 28 s each on one H200.", "r²SCAN+rVV10 spin–orbit single point with a search for a lower electronic state in our DFT code (108 atoms): 18 s on one H100."]}